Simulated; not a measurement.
{"formula": "C12H32CaO19", "space_group": "C2", "property": "spin–orbit splittings at the band edges", "method": {"name": "r²SCAN with spin–orbit coupling", "program": "dft", "known_error": "In our tests on 11 semiconductors with no atom heavier than tellurium, r²SCAN's split-off energies were typically 5% under the measured ones (in Carrier and Wei, arXiv:cond-mat/0403409), while its gaps are usually too narrow, and its spin splittings have had only one test against measurement (Sakano et al., arXiv:1205.3005)."}, "notes": ["The bands, and so the gap, were made self-consistent with spin–orbit coupling, with no atom moved.", "Coordinates of k are in the reciprocal axes of the conventional cell.", "The remaining notes are on the crystal's structure and ground state.", "In a crystal of molecules, the gap in r²SCAN+rVV10 was typically 35 to 45% narrower than by G₀W₀ in our tests."], "caution": "The crystal's structure or ground state is in some doubt; see the notes after the results.", "structure": {"cell": {"a": 12.46, "b": 7.601, "c": 10.568, "beta": 94.82}, "sites": [["Ca", "2a", 0, 0.0105, 0], ["H", "4c", 0.0189, 0.9114, 0.2618], ["H", "4c", 0.0623, 0.2538, 0.3275], ["H", "4c", 0.0506, 0.3938, 0.9583], ["H", "4c", 0.001, 0.6102, 0.6219], ["H", "4c", 0.0854, 0.314, 0.5514], ["H", "4c", 0.0918, 0.5318, 0.7136], ["H", "4c", 0.1076, 0.9215, 0.7743], ["H", "4c", 0.1, 0.4957, 0.2105], ["H", "4c", 0.1199, 0.6739, 0.9744], ["H", "4c", 0.1593, 0.5176, 0.4425], ["H", "4c", 0.1881, 0.1451, 0.354], ["H", "4c", 0.1588, 0.012, 0.5597], ["H", "4c", 0.2012, 0.2136, 0.7095], ["H", "4c", 0.1758, 0.8144, 0.4075], ["H", "4c", 0.2261, 0.2006, 0.9348], ["H", "4c", 0.2187, 0.293, 0.1454], ["C", "4c", 0.1385, 0.2517, 0.3868], ["C", "4c", 0.1968, 0.4252, 0.3798], ["C", "4c", 0.1853, 0.5027, 0.2457], ["C", "4c", 0.2141, 0.7729, 0.1137], ["C", "4c", 0.2165, 0.6979, 0.2477], ["C", "4c", 0.2533, 0.466, 0.8843], ["O", "2a", 0, 0.3202, 0], ["O", "4c", 0.0382, 0.9751, 0.7876], ["O", "4c", 0.0586, 0.5249, 0.6267], ["O", "4c", 0.1207, 0.213, 0.5152], ["O", "4c", 0.1106, 0.7526, 0.0465], ["O", "4c", 0.1538, 0.5023, 0.8703], ["O", "4c", 0.1432, 0.7904, 0.3212], ["O", "4c", 0.173, 0.0793, 0.1039], ["O", "4c", 0.1937, 0.8965, 0.5733], ["O", "4c", 0.2491, 0.4113, 0.162]], "relaxed_in": "r²SCAN+rVV10", "starting_structure": "a measured one from the Crystallography Open Database"}, "values": {"r²SCAN_gap_without_the_coupling_eV": 5.2, "r²SCAN_gap_with_the_coupling_eV": 5.2, "valence_top_at": "near k = (0.02, 0.65, 0.04)", "conduction_bottom_at": "Γ", "valence_spin_splitting_meV": 0, "conduction_spin_splitting_meV": 0, "conduction_spin_splitting_coefficient_α_eV_Å": "under 0.05"}, "ground_state": {"method": "r²SCAN+rVV10", "program": "dft", "energy_above_hull_meV_per_atom": 148, "magnetic_order": "none"}, "notes_on_the_results": {"notes": ["Without the coupling, neither edge is a threefold level that lies clear of the other bands, so no split-off energy is given.", "Spins at the valence edge: the band's two branches lie within 1 meV of each other. The edge is a valley away from the k-points at which time reversal makes them meet, so it has no linear coefficient.", "Spins at the conduction edge: the band's two branches lie within 1 meV of each other. Near Γ they have no splitting that is linear in k, or one with a coefficient under 0.05 eV Å.", "The remaining notes are on the crystal's structure and ground state.", "The crystal's relaxation moved far from the starting structure.", "Started from a learned potential's guess instead, DFT relaxes the crystal into another form, with space group C2 and 7.84 Å³ per atom, which is 5 meV per atom lower, and which the energy above the hull doesn't count."]}, "run_times": {"this_property": ["r²SCAN single point, 2 runs (64 atoms): 9 s (24 k-points) and 20 s (75 k-points) on 16 vCPUs (AMD EPYC).", "r²SCAN single point with band energies, 2 runs (64 atoms, 24 k-points): 18 s (bands at 31 k-points) and 31 s (bands at 54 k-points) on 16 vCPUs (AMD EPYC).", "r²SCAN+SOC single point with band energies (64 atoms, 24 k-points, with a search for the band edges over many further k-points): 1.7 min on 16 vCPUs (AMD EPYC).", "Together these used 48 vCPU-minutes."]}}